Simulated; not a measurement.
{"formula": "Tm2MoSbO8", "space_group": "Cmmm", "property": "magnetic ground state among collinear orders", "method": {"name": "r²SCAN+U (U = 2.7 eV on Mo)", "program": "our DFT code", "known_error": "On oxides and halides with a U in our tests, it told rightly whether a magnet has a net moment or is an antiferromagnet in 158 of 184, missed measured ordered moments by 0.3 μB on average, and gave an order to 10 of 11 that really have none. Its competing phases and elements may have used any of our builds. Put on one zero, their energies agreed within 0.13 meV per atom in nine of ten, but about one magnetic run in fifty ended in another state."}, "notes": ["The moments are spins alone, and a site's is that within a sphere whose radius is about 0.4 of its atom's shortest bond. That holds only a third to three quarters of a 4d or 5d ion's spin.", "A label such as O1 counts that element's sites, in the structure's order.", "The values with spin–orbit coupling rest on a further run, with no atom moved and the spins started along c. All the others leave it out. That run, and the one without it on the same k-points, are VASP's in r²SCAN+U, since our DFT code can't add it with our PAW files that hold 4f electrons in the core. VASP's hold them there too.", "Tm is calculated as trivalent, with its 4f electrons held in the core, so their moment and levels are left out. Its PAW file is pslibrary's, regenerated with an added f projector that was set by agreement with VASP.", "Tm's empty 4f level may really lie below the conduction band, and narrow the gap.", "VASP's runs for spin–orbit coupling didn't start from the ground state's filling of the orbitals, and with a U they may have ended in others.", "The gap in r²SCAN+U may be too narrow, but a U on Mo or W can also open a gap in a crystal that is really a metal.", "The ground state's values with spin–orbit coupling are our DFT code's without it, plus the changes that VASP finds in r²SCAN+U, since our DFT code can't add it with our PAW files that hold 4f electrons in the core.", "A U can give moments to a compound with one d electron that really has none, as it does the metal SrVO₃, and VO₂, whose ions really pair."], "caution": "Some of these results are doubtful; see the notes after them.", "structure": {"cell": {"a": 6.752, "b": 6.988, "c": 6.479}, "sites": [["Tm", "4k", 0, 0, 0.2514], ["Mo", "2b", 0.5, 0, 0], ["Sb", "2c", 0.5, 0, 0.5], ["O", "4g", 0.2219, 0, 0], ["O", "4h", 0.2116, 0, 0.5], ["O", "8n", 0, 0.3198, 0.2515]], "relaxed_in": "r²SCAN+U (U = 2.7 eV on Mo)", "starting_structure": "a calculated one from the Alexandria database"}, "values": {"magnetic_order_without_4f_moments": "antiferromagnetic", "kind_of_order_is_decided_in_this_method": true, "net_moment_without_4f_moments_μB_per_formula_unit": 0.0, "site_moments_without_4f_moments_μB": {"Mo": [0.53, -0.53], "O1": [0.03, -0.03]}, "with_spin_orbit": {"sizes_of_spin_moments_without_4f_moments_μB": {"Mo": 0.52}}, "without_it_on_the_same_k_points": {"sizes_of_spin_moments_without_4f_moments_μB": {"Mo": 0.52}}, "list_of_orders": [{"order": "the ground state's order (spins opposed in half of the Mo–Mo pairs at 4.86 Å and all at 6.48 Å)", "energy_meV_per_magnetic_atom": -2.7}, {"order": "spins opposed in all of the Mo–Mo pairs at 4.86 Å and all at 6.48 Å", "energy_meV_per_magnetic_atom": -2.3}, {"order": "spins opposed in none of the Mo–Mo pairs at 4.86 Å and all at 6.48 Å", "energy_meV_per_magnetic_atom": -2.2}, {"order": "spins opposed in half of the Mo–Mo pairs at 4.86 Å and none at 6.48 Å", "energy_meV_per_magnetic_atom": -0.3}, {"order": "parallel spins", "energy_meV_per_magnetic_atom": 0}]}, "ground_state": {"method": "r²SCAN+U", "program": "our DFT code", "energy_above_hull_meV_per_atom": 72}, "notes_on_the_results": {"notes": ["By their coarse meshes of k-points, the list's energies can be several meV off.", "Spins are opposed in half of the Mo–Mo pairs at 4.86 Å and in all at 6.48 Å. The spins form alternating (111) layers, 3.9 Å apart.", "This is the lowest state found from seven collinear starts. The list's distances and energies, per Mo, are from rougher runs with fewer k-points, on the structure relaxed from parallel spins. With the full k-points, and relaxed only where that promised a gain, this state lies 2.7 meV per Mo below parallel spins. Relaxing this order promised next to no gain, so its structure is the one to which the parallel start relaxed. The list leaves out further states, from −0.1 up.", "The electrons with a U may settle in several states, and this is the lowest that a search found in this cell."]}}